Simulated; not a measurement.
{"formula": "CeRhAsN", "space_group": "P4/nmm", "property": "electric field gradients and quadrupole couplings", "method": {"name": "r²SCAN", "program": "our DFT code", "known_error": "In our tests on 74 crystals, 83 quadrupole couplings of various elements lay typically 10% from the measured ones, and within 25% four times in five, though small ones can be far off."}, "notes": ["The gradients are for atoms at rest. Vzz is the tensor's principal value of largest size. A coupling is the size of eQVzz/h, for the isotope's tabulated quadrupole moment Q (Stone, IAEA, INDC(NDS)-0833, 2021).", "Spin–orbit coupling is left out, which can move the gradients at and beside Ce. In our tests it moved some heavy elements' by next to nothing, and Bi's in Bi₂Se₃ by over half.", "The remaining notes are on the crystal's structure and ground state.", "r²SCAN leaves the 4f electron of trivalent Ce at the Fermi level, which can make an insulator a metal. A partly filled 4f shell has several states in r²SCAN, and a calculation can end in one that is up to 0.1 eV per atom above the lowest."], "caution": "Some of these results are doubtful; see the notes after them.", "structure": {"origin_choice": 2, "cell": {"a": 4.024, "c": 8.484}, "sites": [["Ce", "2c", 0.25, 0.25, 0.372], ["Rh", "2a", 0.75, 0.25, 0], ["As", "2c", 0.25, 0.25, 0.8379], ["N", "2b", 0.75, 0.25, 0.5]], "relaxed_in": "r²SCAN", "starting_structure": "a calculated one from the Alexandria database"}, "values": {"sites": {"Ce": {"Vzz_1e21_V_per_m2": null}, "Rh": {"Vzz_1e21_V_per_m2": 1.56, "asymmetry": 0.0}, "As": {"Vzz_1e21_V_per_m2": -4.13, "asymmetry": 0.0, "Vzz_axis": "along c", "isotope": "75As", "quadrupole_coupling_size_MHz": 31.0, "highest_NQR_line_MHz": 15.5}, "N": {"Vzz_1e21_V_per_m2": 0.74, "asymmetry": 0.0, "isotope": "14N", "quadrupole_coupling_size_MHz": 0.367, "highest_NQR_line_MHz": 0.275}}}, "ground_state": {"method": "r²SCAN", "program": "our DFT code", "energy_above_hull_meV_per_atom": 0, "magnetic_order": "none"}, "repeats": [{"of": "a calculation of field gradients", "report": ["Where the record gives no value, any figure that this repeat has for it isn't a value either.", "Electric field gradients at As, by VASP in r²SCAN, for the crystal at rest. Vzz is the tensor's principal value of largest size, in 10²¹ V/m², and η its asymmetry. C_Q is the size of eQVzz/h, for ⁷⁵As, which has spin 3/2 and Q = +311 mb. Every atom is held where it was in our DFT code's calculation of the field gradients.", "As: Vzz = −4.07 along c and η = 0, so ⁷⁵As has C_Q = 30.6 MHz and its NQR line at 15.3 MHz.", "Vzz at other sites: Ce +10.4, Rh +2.31, N +0.78. Vzz at Ce is unsure, since the f shell may be partly filled, and this calculation can't be relied on for which of its orbitals are filled.", "Spin–orbit coupling is left out, which can move the gradients at and beside Ce.", "In our tests in r²SCAN, gradients of over 10²¹ V/m² differed between the two codes by 2.5% in the median, and by 14% or more at one site in ten.", "The number of sites follows from the structure, which the repeat holds, so it isn't checked."]}], "notes_on_the_results": {"notes": ["In 10²¹ V/m², Vzz comes out as +11.3 (asymmetry 0.00) at Ce. That isn't given as a value, since the f shell may be partly filled, and this calculation can't be relied on for which of its orbitals are filled.", "By Löwdin's projections, As's p orbital along the axis of Vzz holds 1.18 electrons, and the two across it 1.16 each on average. These counts move charge from anions to cations, so they compare only between sites with like neighbours, and to about 0.03 electron. In our tests an imbalance of under 0.2 electron followed the gradient poorly.", "At Rh and N, a coarser mesh of k-points may change the gradient by up to a quarter, or by 0.04 × 10²¹ V/m² where it is small."]}, "run_times": {"this_property": ["Our DFT code, r²SCAN single point with electric field gradients (8 atoms, 2,800 k-points): 67 s on 16 vCPUs (Intel Xeon).", "Our DFT code, r²SCAN single point with electric field gradients (8 atoms, 1,280 k-points): 2.2 min on 4 vCPUs (Intel Xeon).", "Our DFT code, r²SCAN single point (8 atoms, 576 k-points): 82 s on 4 vCPUs (Intel Xeon).", "Together these used 32 vCPU-minutes."]}}